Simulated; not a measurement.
{"formula": "NaScMo2O8", "space_group": "P-3m1", "property": "electric field gradients and quadrupole couplings", "method": {"name": "r²SCAN", "program": "dft", "known_error": "In our tests on 74 crystals, 83 quadrupole couplings of various elements lay typically 10% from the measured ones, and within 25% four times in five, though small ones can be far off."}, "notes": ["The gradients are for atoms at rest. Vzz is the tensor's principal value of largest size. A coupling is the size of eQVzz/h, for the isotope's tabulated quadrupole moment Q (Stone, IAEA, INDC(NDS)-0833, 2021). A site's number counts its element's sites in the structure's order.", "The remaining notes are on the crystal's structure and ground state.", "In a wide-gap oxide of Ti, V, Nb, Ta, Mo or W, the gap in r²SCAN is typically 0 to 15% below the measured edge of absorption, by our tests."], "values": {"sites": {"Na": {"Vzz_1e21_V_per_m2": -1.02, "asymmetry": 0.0, "Vzz_axis": "along c", "isotope": "23Na", "quadrupole_coupling_size_MHz": 2.56, "highest_NQR_line_MHz": 1.28}, "Sc": {"Vzz_1e21_V_per_m2": -1.65, "asymmetry": 0.0, "isotope": "45Sc", "quadrupole_coupling_size_MHz": 8.76, "highest_NQR_line_MHz": 1.88}, "Mo": {"Vzz_1e21_V_per_m2": 3.23, "asymmetry": 0.0, "isotope": "95Mo", "quadrupole_coupling_size_MHz": 1.72, "highest_NQR_line_MHz": 0.516}, "O1": {"Vzz_1e21_V_per_m2": 0.36, "asymmetry": 0.0, "isotope": "17O", "quadrupole_coupling_size_MHz": 0.221, "highest_NQR_line_MHz": 0.066}, "O2": {"Vzz_1e21_V_per_m2": 2.93, "asymmetry": 0.18, "isotope": "17O", "quadrupole_coupling_size_MHz": 1.81, "highest_NQR_line_MHz": 0.54}}}, "structure": {"cell": {"a": 5.774, "c": 6.439}, "sites": [["Na", "1a", 0, 0, 0], ["Sc", "1b", 0, 0, 0.5], ["Mo", "2d", "1/3", "2/3", 0.2136], ["O", "2d", "1/3", "2/3", 0.9475], ["O", "6i", 0.1637, 0.8363, 0.2993]], "relaxed_in": "r²SCAN", "starting_structure": "a calculated one from the Open Quantum Materials Database"}, "ground_state": {"method": "r²SCAN", "program": "dft", "energy_above_hull_meV_per_atom": 10, "magnetic_order": "none"}, "notes_on_the_results": {"notes": ["The remaining notes are on the crystal's structure and ground state.", "Another structure of this formula, one built by analogy with a form of NaInMo₂O₈, in space group P-1, lies 10 meV per atom below the crystal."]}, "run_times": {"this_property": ["r²SCAN single point with electric field gradients (12 atoms, 288 k-points): 19 s on 4 vCPUs (Intel Xeon)."]}}